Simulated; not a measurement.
{"series": "Wet etching of SiH(GeH₃)(SiH₃)–SiH₃, with 3 further water molecules", "what_changes": "the etchant", "about": "These values are gathered from the members' own records, and the series may have further members that aren't given here. A pair of members is compared in the methods that have both. The methods disagree on it if two put it in opposite orders, each by more than any stated margin, and it's otherwise too close to tell if one is within that margin. Signs are counted likewise. A percentage is null where the mean size is within the margin. Agreement between methods doesn't show that they're right.", "quantities": [{"quantity": "the free-energy barrier at 25 °C, in kJ/mol, as the largest rise from the separate reactants, their complex or an intermediate", "methods_and_checks": ["Each cluster is a free molecule, whose name gives the bond that breaks after a dash, or as atoms 1 and 2 of its SMILES, and one step's rate isn't a film's etch rate. The functionals' values are def2-TZVPD single points by PySCF 2.15.1, in SMD water unless another continuum is named, on B3LYP-D4's structures, which a learned potential proposed, and with B3LYP-D4's vibrations. Any CCSD(T) is Psi4 1.11's DLPNO, with MP2's correction to the basis limit and ωB97M-V's solvation. The separate reactants are the cluster alone, and the etchant with its waters, each at 1 mol/L but for water, which is pure. Every method's barrier is along the path whose top is the lowest found by ωB97M-V, though it may start from a minimum beside that path, and every method's highest free energy is on that same path, which needn't be the lowest by the other methods. These calculations missed their check against measurements. ωB97M-V's barriers are 13 kJ/mol (17%) off on average for molecules in water, and order 49 of 53 clearly different pairs rightly, but its differences are about as far off as the measured ones are large. Against films' etch rates it's 27 kJ/mol (30%) off for Si, Ge and their compounds, and 44 (54%) too low for metals' oxides. It orders only 24 of 35 clear pairs of films rightly, and wrongly makes nitride faster than silica in dilute HF, and Ge slower than Si in H₂O₂.", {"for": ["OH⁻"], "about": "Water's own path also runs in such a bath, so a barrier above water's doesn't mean that this etchant slows the step."}, {"for": ["H₂O₂, as an oxidant", "HO₂⁻, as an oxidant", "peracetic acid, as an oxidant"], "about": "In our oxidations by peroxides, ωB97M-V is on average 14 kJ/mol (about 12% of the barrier) above CCSD(T) at 100 highest saddles whose O–O is over 1.7 Å, by up to 49, but on average level with it at 292 shorter ones. So a barrier with a long O–O is probably too high, and its choice between two mechanisms with unlike O–O lengths is unreliable."}, {"for": ["H₂O₂, as an oxidant", "HO₂⁻, as an oxidant", "peracetic acid, as an oxidant"], "about": "The products' complex is the lowest oxidised form that was found, which may lie further steps beyond the last saddle."}], "members": [{"member": "water", "note": "Direct.", "ωB97M-V": 143.0, "PBE0-D3(BJ)": 141.7, "r²SCAN-D4": 137.8, "LC-ωPBE-D3(BJ)": 152.6, "ωB97M-V in C-PCM": 153.6}, {"member": "OH⁻", "note": "Associative.", "ωB97M-V": 61.0, "PBE0-D3(BJ)": 67.1, "r²SCAN-D4": 66.6, "LC-ωPBE-D3(BJ)": 81.0, "ωB97M-V in C-PCM": 51.0}, {"member": "HF", "note": "Associative.", "ωB97M-V": 121.0, "PBE0-D3(BJ)": 127.0, "r²SCAN-D4": 122.2, "LC-ωPBE-D3(BJ)": 134.1, "ωB97M-V in C-PCM": 130.5}, {"member": "F⁻", "note": "Associative.", "ωB97M-V": 110.8, "PBE0-D3(BJ)": 121.4, "r²SCAN-D4": 112.2, "LC-ωPBE-D3(BJ)": 131.9, "ωB97M-V in C-PCM": 105.3}, {"member": "HF₂⁻", "note": "Associative.", "ωB97M-V": 130.9, "PBE0-D3(BJ)": 136.9, "r²SCAN-D4": 123.1, "LC-ωPBE-D3(BJ)": 147.2, "ωB97M-V in C-PCM": 130.2}, {"member": "H₂O₂, as an oxidant", "note": "Oxidation in several steps.", "ωB97M-V": 134.2, "PBE0-D3(BJ)": 119.9, "r²SCAN-D4": 89.1, "LC-ωPBE-D3(BJ)": 153.5, "ωB97M-V in C-PCM": 144.7}, {"member": "HO₂⁻, as an oxidant", "note": "Oxidation in several steps. Its record lists a doubt.", "ωB97M-V": 61.4, "PBE0-D3(BJ)": 56.3, "r²SCAN-D4": 46.7, "LC-ωPBE-D3(BJ)": 86.9, "ωB97M-V in C-PCM": 53.1}, {"member": "peracetic acid, as an oxidant", "note": "Oxidation in one step.", "ωB97M-V": 114.3, "PBE0-D3(BJ)": 100.7, "r²SCAN-D4": 73.5, "LC-ωPBE-D3(BJ)": 131.2, "ωB97M-V in C-PCM": 127.9}], "agreement": {"margin": 4.0, "all methods": {"on_each_member's_sign": {"agree": 8, "disagree": 0}, "on_each_pair's_order": {"agree": 18, "disagree": 5, "too_close_to_tell": 5}}, "PBE0-D3(BJ) against ωB97M-V": {"on_each_member's_sign": {"agree": 8, "disagree": 0}, "on_each_pair's_order": {"agree": 23, "disagree": 1, "too_close_to_tell": 4}, "mean_difference": -0.7, "mean_absolute_difference_as_percent_of_the_mean_size": 7.2, "mean_absolute_difference_in_changes_between_members_as_percent_of_their_mean_size": 31.2}, "r²SCAN-D4 against ωB97M-V": {"on_each_member's_sign": {"agree": 8, "disagree": 0}, "on_each_pair's_order": {"agree": 22, "disagree": 2, "too_close_to_tell": 4}, "mean_difference": -13.2, "mean_absolute_difference_as_percent_of_the_mean_size": 13.9, "mean_absolute_difference_in_changes_between_members_as_percent_of_their_mean_size": 61.3}, "LC-ωPBE-D3(BJ) against ωB97M-V": {"on_each_member's_sign": {"agree": 8, "disagree": 0}, "on_each_pair's_order": {"agree": 22, "disagree": 0, "too_close_to_tell": 6}, "mean_difference": 17.7, "mean_absolute_difference_as_percent_of_the_mean_size": 16.2, "mean_absolute_difference_in_changes_between_members_as_percent_of_their_mean_size": 16.4}, "ωB97M-V in C-PCM against ωB97M-V": {"on_each_member's_sign": {"agree": 8, "disagree": 0}, "on_each_pair's_order": {"agree": 22, "disagree": 0, "too_close_to_tell": 6}, "mean_difference": 2.46, "mean_absolute_difference_as_percent_of_the_mean_size": 7.8, "mean_absolute_difference_in_changes_between_members_as_percent_of_their_mean_size": 31.6}}}, {"quantity": "the path's highest free energy above the separate reactants at 25 °C, in kJ/mol", "methods_and_checks": ["Each cluster is a free molecule, whose name gives the bond that breaks after a dash, or as atoms 1 and 2 of its SMILES, and one step's rate isn't a film's etch rate. The functionals' values are def2-TZVPD single points by PySCF 2.15.1, in SMD water unless another continuum is named, on B3LYP-D4's structures, which a learned potential proposed, and with B3LYP-D4's vibrations. Any CCSD(T) is Psi4 1.11's DLPNO, with MP2's correction to the basis limit and ωB97M-V's solvation. The separate reactants are the cluster alone, and the etchant with its waters, each at 1 mol/L but for water, which is pure. Every method's barrier is along the path whose top is the lowest found by ωB97M-V, though it may start from a minimum beside that path, and every method's highest free energy is on that same path, which needn't be the lowest by the other methods. These calculations missed their check against measurements. ωB97M-V's barriers are 13 kJ/mol (17%) off on average for molecules in water, and order 49 of 53 clearly different pairs rightly, but its differences are about as far off as the measured ones are large. Against films' etch rates it's 27 kJ/mol (30%) off for Si, Ge and their compounds, and 44 (54%) too low for metals' oxides. It orders only 24 of 35 clear pairs of films rightly, and wrongly makes nitride faster than silica in dilute HF, and Ge slower than Si in H₂O₂.", {"for": ["OH⁻"], "about": "Water's own path also runs in such a bath, so a barrier above water's doesn't mean that this etchant slows the step."}, {"for": ["H₂O₂, as an oxidant", "HO₂⁻, as an oxidant", "peracetic acid, as an oxidant"], "about": "In our oxidations by peroxides, ωB97M-V is on average 14 kJ/mol (about 12% of the barrier) above CCSD(T) at 100 highest saddles whose O–O is over 1.7 Å, by up to 49, but on average level with it at 292 shorter ones. So a barrier with a long O–O is probably too high, and its choice between two mechanisms with unlike O–O lengths is unreliable."}, {"for": ["H₂O₂, as an oxidant", "HO₂⁻, as an oxidant", "peracetic acid, as an oxidant"], "about": "The products' complex is the lowest oxidised form that was found, which may lie further steps beyond the last saddle."}], "members": [{"member": "water", "ωB97M-V": 143.0, "PBE0-D3(BJ)": 141.7, "r²SCAN-D4": 137.8, "LC-ωPBE-D3(BJ)": 152.6, "ωB97M-V in C-PCM": 153.6}, {"member": "OH⁻", "ωB97M-V": 61.0, "PBE0-D3(BJ)": 67.1, "r²SCAN-D4": 66.6, "LC-ωPBE-D3(BJ)": 81.0, "ωB97M-V in C-PCM": 51.0}, {"member": "HF", "ωB97M-V": 121.0, "PBE0-D3(BJ)": 127.0, "r²SCAN-D4": 122.2, "LC-ωPBE-D3(BJ)": 134.1, "ωB97M-V in C-PCM": 130.5}, {"member": "F⁻", "ωB97M-V": 110.8, "PBE0-D3(BJ)": 121.4, "r²SCAN-D4": 112.2, "LC-ωPBE-D3(BJ)": 131.9, "ωB97M-V in C-PCM": 105.3}, {"member": "HF₂⁻", "ωB97M-V": 130.9, "PBE0-D3(BJ)": 136.9, "r²SCAN-D4": 123.1, "LC-ωPBE-D3(BJ)": 147.2, "ωB97M-V in C-PCM": 130.2}, {"member": "H₂O₂, as an oxidant", "ωB97M-V": 134.2, "PBE0-D3(BJ)": 119.9, "r²SCAN-D4": 89.1, "LC-ωPBE-D3(BJ)": 153.5, "ωB97M-V in C-PCM": 144.7}, {"member": "HO₂⁻, as an oxidant", "ωB97M-V": 61.4, "PBE0-D3(BJ)": 56.3, "r²SCAN-D4": 46.7, "LC-ωPBE-D3(BJ)": 86.9, "ωB97M-V in C-PCM": 53.1}, {"member": "peracetic acid, as an oxidant", "ωB97M-V": 114.3, "PBE0-D3(BJ)": 100.7, "r²SCAN-D4": 73.5, "LC-ωPBE-D3(BJ)": 131.2, "ωB97M-V in C-PCM": 127.9}], "agreement": {"margin": 4.0, "all methods": {"on_each_member's_sign": {"agree": 8, "disagree": 0}, "on_each_pair's_order": {"agree": 18, "disagree": 5, "too_close_to_tell": 5}}, "PBE0-D3(BJ) against ωB97M-V": {"on_each_member's_sign": {"agree": 8, "disagree": 0}, "on_each_pair's_order": {"agree": 23, "disagree": 1, "too_close_to_tell": 4}, "mean_difference": -0.7, "mean_absolute_difference_as_percent_of_the_mean_size": 7.2, "mean_absolute_difference_in_changes_between_members_as_percent_of_their_mean_size": 31.2}, "r²SCAN-D4 against ωB97M-V": {"on_each_member's_sign": {"agree": 8, "disagree": 0}, "on_each_pair's_order": {"agree": 22, "disagree": 2, "too_close_to_tell": 4}, "mean_difference": -13.2, "mean_absolute_difference_as_percent_of_the_mean_size": 13.9, "mean_absolute_difference_in_changes_between_members_as_percent_of_their_mean_size": 61.3}, "LC-ωPBE-D3(BJ) against ωB97M-V": {"on_each_member's_sign": {"agree": 8, "disagree": 0}, "on_each_pair's_order": {"agree": 22, "disagree": 0, "too_close_to_tell": 6}, "mean_difference": 17.7, "mean_absolute_difference_as_percent_of_the_mean_size": 16.2, "mean_absolute_difference_in_changes_between_members_as_percent_of_their_mean_size": 16.4}, "ωB97M-V in C-PCM against ωB97M-V": {"on_each_member's_sign": {"agree": 8, "disagree": 0}, "on_each_pair's_order": {"agree": 22, "disagree": 0, "too_close_to_tell": 6}, "mean_difference": 2.46, "mean_absolute_difference_as_percent_of_the_mean_size": 7.8, "mean_absolute_difference_in_changes_between_members_as_percent_of_their_mean_size": 31.6}}}, {"quantity": "the free energy of the whole reaction with the neutral reagent, between separate molecules with no explicit water at 25 °C, in kJ/mol", "methods_and_checks": ["Each cluster is a free molecule, whose name gives the bond that breaks after a dash, or as atoms 1 and 2 of its SMILES, and one step's rate isn't a film's etch rate. The functionals' values are def2-TZVPD single points by PySCF 2.15.1, in SMD water unless another continuum is named, on B3LYP-D4's structures, which a learned potential proposed, and with B3LYP-D4's vibrations. Any CCSD(T) is Psi4 1.11's DLPNO, with MP2's correction to the basis limit and ωB97M-V's solvation. The separate reactants are the cluster alone, and the etchant with its waters, each at 1 mol/L but for water, which is pure.", "Against eight measured equilibria, ωB97M-V's net reactions are 28 kJ/mol (109%) too favourable for the four in which HF replaces a borate's OH, and 6 (47%) off on average for the rest.", {"for": ["HF"], "about": "Against the NBS tables (Wagman et al., J. Phys. Chem. Ref. Data 11, Suppl. 2, 1982), ωB97M-V in SMD hydrates a lone HF 14 kJ/mol (43%) too weakly, and a water 4 kJ/mol (16%) too strongly, which by itself makes the side with HF too high."}], "members": [{"member": "water", "ωB97M-V": -61.6, "PBE0-D3(BJ)": -40.5, "r²SCAN-D4": -54.3, "LC-ωPBE-D3(BJ)": -47.0, "CCSD(T)": -54.7, "ωB97M-V in C-PCM": -65.9}, {"member": "HF", "ωB97M-V": -94.2, "PBE0-D3(BJ)": -70.1, "r²SCAN-D4": -86.8, "LC-ωPBE-D3(BJ)": -78.1, "CCSD(T)": -86.5, "ωB97M-V in C-PCM": -94.7}, {"member": "H₂O₂, as an oxidant", "ωB97M-V": -479.7, "PBE0-D3(BJ)": -453.1, "r²SCAN-D4": -466.4, "LC-ωPBE-D3(BJ)": -468.8, "CCSD(T)": -487.8, "ωB97M-V in C-PCM": -481.7}, {"member": "peracetic acid, as an oxidant", "ωB97M-V": -483.1, "PBE0-D3(BJ)": -454.1, "r²SCAN-D4": -460.3, "LC-ωPBE-D3(BJ)": -473.2, "CCSD(T)": -488.4, "ωB97M-V in C-PCM": -483.1}], "agreement": {"margin": 4.0, "all methods": {"on_each_member's_sign": {"agree": 4, "disagree": 0}, "on_each_pair's_order": {"agree": 5, "disagree": 1}}, "PBE0-D3(BJ) against ωB97M-V": {"on_each_member's_sign": {"agree": 4, "disagree": 0}, "on_each_pair's_order": {"agree": 5, "disagree": 0, "too_close_to_tell": 1}, "mean_difference": 25.2, "mean_absolute_difference_as_percent_of_the_mean_size": 9.0, "mean_absolute_difference_in_changes_between_members_as_percent_of_their_mean_size": 1.6}, "r²SCAN-D4 against ωB97M-V": {"on_each_member's_sign": {"agree": 4, "disagree": 0}, "on_each_pair's_order": {"agree": 5, "disagree": 0, "too_close_to_tell": 1}, "mean_difference": 12.7, "mean_absolute_difference_as_percent_of_the_mean_size": 4.5, "mean_absolute_difference_in_changes_between_members_as_percent_of_their_mean_size": 3.2}, "LC-ωPBE-D3(BJ) against ωB97M-V": {"on_each_member's_sign": {"agree": 4, "disagree": 0}, "on_each_pair's_order": {"agree": 5, "disagree": 0, "too_close_to_tell": 1}, "mean_difference": 12.9, "mean_absolute_difference_as_percent_of_the_mean_size": 4.6, "mean_absolute_difference_in_changes_between_members_as_percent_of_their_mean_size": 1.4}, "CCSD(T) against ωB97M-V": {"on_each_member's_sign": {"agree": 4, "disagree": 0}, "on_each_pair's_order": {"agree": 5, "disagree": 0, "too_close_to_tell": 1}, "mean_difference": 0.3, "mean_absolute_difference_as_percent_of_the_mean_size": 2.5, "mean_absolute_difference_in_changes_between_members_as_percent_of_their_mean_size": 3.6}, "ωB97M-V in C-PCM against ωB97M-V": {"on_each_member's_sign": {"agree": 4, "disagree": 0}, "on_each_pair's_order": {"agree": 5, "disagree": 0, "too_close_to_tell": 1}, "mean_difference": -1.7, "mean_absolute_difference_as_percent_of_the_mean_size": 0.6, "mean_absolute_difference_in_changes_between_members_as_percent_of_their_mean_size": 0.9}}}]}